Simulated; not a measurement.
{"formula": "Ba9Nb2(N3)N9", "space_group": "P-1", "property": "effective masses", "method": {"name": "r²SCAN without spin–orbit coupling or phonons, as the bare bands' conductivity masses, averaged over each edge's carriers at 300 K", "program": "The DFT code and BoltzTraP2 26.3.1"}, "notes": ["A carrier's mass is the harmonic mean over directions.", "The distance to the next band is the least at one k-point, among the states within 0.1 eV of the edge.", "A density-of-states mass gives the effective density of states at 300 K, and can lie under the conductivity mass where a band isn't parabolic.", "Coordinates of k are in the reciprocal axes of the conventional cell.", "The remaining notes are on the crystal's structure and ground state.", "r²SCAN makes azides too stable beside N₂. So an azide can seem stable though the real one would release energy by giving off N₂.", "The gap in r²SCAN is typically 20 to 30% too narrow, by our tests."], "caution": "Some of these results are doubtful; see the notes after them.", "structure": {"cell": {"a": 8.071, "b": 9.693, "c": 12.734, "alpha": 76.91, "beta": 85.91, "gamma": 88.45}, "sites": [["Ba", "2i", 0.0125, 0.1655, 0.0862], ["Ba", "2i", 0.0309, 0.8777, 0.3741], ["Ba", "2i", 0.0433, 0.576, 0.2359], ["Ba", "2i", 0.2326, 0.7994, 0.6501], ["Ba", "2i", 0.2461, 0.4805, 0.4981], ["Ba", "2i", 0.328, 0.9106, 0.1208], ["Ba", "2i", 0.4771, 0.2452, 0.1249], ["Ba", "2i", 0.4871, 0.4366, 0.766], ["Ba", "2i", 0.4915, 0.1192, 0.61], ["Nb", "2i", 0.2282, 0.1384, 0.8399], ["Nb", "2i", 0.238, 0.1965, 0.3783], ["N", "2i", 0.0058, 0.8636, 0.1159], ["N", "2i", 0.0494, 0.3225, 0.4085], ["N", "2i", 0.1771, 0.5732, 0.8873], ["N", "2i", 0.2291, 0.1206, 0.2467], ["N", "2i", 0.2307, 0.5517, 0.9732], ["N", "2i", 0.2368, 0.03, 0.4972], ["N", "2i", 0.2516, 0.2934, 0.7106], ["N", "2i", 0.2863, 0.6907, 0.3231], ["N", "2i", 0.2894, 0.5341, 0.0575], ["N", "2i", 0.2921, 0.9547, 0.8039], ["N", "2i", 0.357, 0.1775, 0.9552], ["N", "2i", 0.445, 0.2991, 0.3785]], "relaxed_in": "r²SCAN", "starting_structure": "a calculated one from the Alexandria database"}, "values": {"electron_mass_mₑ": 5.2, "electron_masses_by_direction_mₑ": {"at 17° from the normal to the bc plane": 3.1, "at 18° from [1−11]": 6.9, "at 17° from b": 9.7}, "electron_density_of_states_mass_mₑ": 6.6, "effective_density_of_conduction_states_at_300_K_per_cm3": 4.3e+20, "conduction_bottom_at": "zone-boundary point k = (0, 0.5, 0.5)", "distance_to_the_next_conduction_band_eV": 0.01, "hole_mass_mₑ": 13, "hole_masses_by_direction_mₑ": {"at 11° from [10−1]": 6.9, "at 22° from [1−11]": 18, "at 8° from b": 30}, "hole_density_of_states_mass_mₑ": 9.1, "effective_density_of_valence_states_at_300_K_per_cm3": 6.8e+20, "valence_top_at": "near k = (0.11, 0.18, 0.43)", "distance_to_the_next_valence_band_eV": 0.0}, "ground_state": {"method": "r²SCAN", "program": "dft", "energy_above_hull_meV_per_atom": 61, "magnetic_order": "none"}, "notes_on_the_results": {"notes": ["HSE06 puts the conduction bottom at Γ, so the electrons' masses may differ from these."], "on_the_method": {"known_error": "We have no test on bands as narrow as its electrons' and holes', whose masses depend strongly on the functional, and whose real carriers often hop as small polarons."}}, "run_times": {"this_property": ["r²SCAN single point with band energies, 6 runs (46 atoms, 12 k-points): from 24 s (bands at 2 k-points) to 4.1 min (bands at 194 k-points) on 16 vCPUs, summing to 13 min.", "BoltzTraP2, band interpolation and Boltzmann transport (46 atoms, 16 bands, 472 irreducible k-points): 5 s on 4 vCPUs (AMD EPYC).", "Together these used 3.5 vCPU-hours."]}}